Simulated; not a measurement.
{"formula": "SrCaNF", "space_group": "R3m", "property": "effective masses", "method": {"name": "r²SCAN without spin–orbit coupling or phonons, as the bare bands' conductivity masses, averaged over each edge's carriers at 300 K", "program": "The DFT code and BoltzTraP2 26.3.1", "known_error": "We have no test on bands as narrow as its holes', whose masses depend strongly on the functional, and whose real carriers often hop as small polarons, while in our tests the electrons' masses of 12 semiconductors were 8% off HSE06's."}, "notes": ["A carrier's mass is the harmonic mean over directions.", "The distance to the next band is the least at one k-point, among the states within 0.1 eV of the edge.", "Values are capped at 50 mₑ. A heavier mass is only rough, and the interpolation's noise can make it far too light.", "Coordinates of k are in the reciprocal axes of the conventional cell.", "The remaining notes are on the crystal's structure and ground state.", "The gap in r²SCAN is typically 20 to 30% too narrow, by our tests."], "structure": {"cell": {"a": 3.644, "c": 17.791}, "sites": [["Sr", "3a", 0, 0, 0], ["Ca", "3a", 0, 0, 0.4805], ["N", "3a", 0, 0, 0.7462], ["F", "3a", 0, 0, 0.2378]], "relaxed_in": "r²SCAN", "starting_structure": "a calculated one from the Open Quantum Materials Database"}, "values": {"electron_mass_mₑ": 0.44, "electron_masses_by_direction_mₑ": {"in the ab plane": 0.42, "along c": 0.5}, "electron_density_of_states_mass_mₑ": 0.43, "effective_density_of_conduction_states_at_300_K_per_cm3": 7e+18, "conduction_bottom_at": "Γ", "distance_to_the_next_conduction_band_eV": 2.68, "hole_mass_mₑ": 5.6, "hole_masses_by_direction_mₑ": {"in the ab plane": 3.9, "along c": "over 50"}, "hole_density_of_states_mass_mₑ": 26, "effective_density_of_valence_states_at_300_K_per_cm3": 3.3e+21, "valence_top_at": "near k = (0.38, 0, 1.18)", "distance_to_the_next_valence_band_eV": 0.0}, "ground_state": {"method": "r²SCAN", "program": "dft", "energy_above_hull_meV_per_atom": 21, "magnetic_order": "none"}, "notes_on_the_results": {"notes": ["Holes, whose edge lies at a point near k = (0.38, 0, 1.18): 3.89 mₑ in the ab plane and 51 along c, with a harmonic mean of 5.62. Their density-of-states mass, with all bands and valleys, is 25.7 mₑ. At the edge's own wavevector, the next band lies 0.30 eV lower. Among the states within 0.1 eV of the edge, that vertical distance falls to zero."]}, "run_times": {"this_property": ["r²SCAN single point with band energies, 7 runs (4 atoms, 196 k-points): from 6 s (bands at 1 k-point) to 16 s (bands at 320 k-points) on 4 vCPUs (AMD EPYC), summing to 74 s.", "BoltzTraP2, band interpolation and Boltzmann transport (4 atoms, 3 bands, 500 irreducible k-points): 40 s on 4 vCPUs (AMD EPYC).", "Together these used 7.6 vCPU-minutes."]}}